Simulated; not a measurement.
{"material": "amorphous SiO₂/largely crystalline HfO₂ with an oxide layer of 75% Mg and 25% Ta", "family": "dipole layers between amorphous silica and largely crystalline hafnia", "design": {"dopant": "Mg", "codopant": "Ta", "share": 25}, "added_cations_1e14_per_cm2": {"Mg": 5.44, "Ta": 1.81}, "method": "Learned potentials made this structure. NEP89 quenched the two films, and PET-MAD relaxed them, and then, with every mass set to 25 u, melted the middle of the stack at 5000 K, held it at 3200 K for 4.5 ps, cooled it to 1400 K in 9 ps and then to 100 K, and relaxed it. r²SCAN at 500 eV (PAW, Γ point, dipole correction) then relaxed it for up to 12 steps, towards 0.12 eV/Å. Atoms tagged 0 stayed where the potentials put them, and those tagged 2 moved as one body. The undoped stacks' and crystalline oxides' values were calculated beforehand in the DFT code, with the same PAW files. A threshold shift is the vacuum step of a blank, which is the same stack with a layer of HfO₂, less this stack's.", "check_against_measurements": "This method missed its check: for six elements, differences between mean shifts were 0.32 V off, where 0.25 was allowed and predicting no change gives 0.44. That supports a large change's direction, and not its size. The other quantities are unchecked.", "limits": "There is no silicon channel, gate metal or fixed charge, and the layer was put at the interface by hand. The potentials have no explicit long-range electrostatics. PET-MAD's energies favour large dipoles more than r²SCAN's do, so it probably exaggerates differences between layers. The slab's free faces can set its gap. The melt's height is fixed by an assumed volume for each oxide, which the added thickness mostly repeats.", "note": "This is one small glass. Its step scatters from glass to glass by 0.6 to 1.2 V, depending on the layer, so only the mean of many is a prediction. A state's shares are as the DFT code divides it among the atoms, and another division would give other shares.", "zero_of_the_shifts": "The blank only adds HfO₂ to HfO₂, which should shift nothing, yet its vacuum step lies 0.26 ± 0.05 V from that of the stack with no layer, for an unknown cause. So the zero of these shifts is unsure by about that much, and those from the blank were mostly more negative than the measured ones.", "threshold_shift_of_all_cells_V": {"mean": -0.267, "standard_error": 0.081, "cells": 128, "mean_from_the_stack_with_no_layer": -0.003}, "r2SCAN": {"vacuum_step_hafnia_less_silica_eV": -0.431, "slab_gap_eV": 3.385, "highest_filled_state_shares": {"O": 0.95, "Si": 0.0, "Hf": 0.05, "Mg": 0.0, "Ta": 0.0}, "lowest_empty_state_shares": {"O": 0.58, "Si": 0.4, "Hf": 0.0, "Mg": 0.02, "Ta": 0.01}, "threshold_shift_V": -1.162, "largest_force_left_eV_per_angstrom": 0.252, "dopants": {"Mg": {"effective_coordination_number": 4.44, "oxygen_bond_angstrom": 2.046, "share_of_its_oxygens_on_Si": 0.3, "share_of_its_oxygens_on_Hf": 0.57}, "Ta": {"effective_coordination_number": 4.17, "oxygen_bond_angstrom": 1.885, "share_of_its_oxygens_on_Si": 0.11, "share_of_its_oxygens_on_Hf": 0.44}}, "Si_O_Si_bridges": 44, "oxygens_on_one_Si": 7, "O_O_bonds": 0}, "structure_from_the_learned_potentials": {"cell_angstrom": [10.5, 10.5, 28.0], "elements": "O O O Si O Si O Si O O O Si Si O Si O Si O O Si O O O Si Si O O O Si Si O Si O Si O Si O Si O Si O O Si O Si O O O O Si O O O O O O O O O O Si O Si O Si O O O O O Si O O O O O Hf O Hf Hf Hf Hf O O O O Hf O O Hf O O Hf O O Hf O O Hf O O O Hf O O O O Hf O Hf Hf O O O Hf O Hf O Hf O Hf O O Hf O O O O O O O O O O Hf Hf O Hf O Hf O O Hf O O O O Mg O O Mg Mg O O O O Mg Mg O Ta Ta Mg O", "tags": "0001011001011100000101101101110001101010100110110100101011000011010100011111211122112121222222122211211121212212221112121112222121121121221221121111111111111111111", "positions_angstrom": [[5.747, 2.725, 7.404], [1.735, 3.892, 5.436], [0.318, 4.396, 7.582], [6.226, 3.079, 8.908], [6.294, 5.914, 7.264], [5.89, 3.686, 13.506], [2.163, 4.06, 9.388], [0.259, 4.372, 5.955], [9.318, 0.576, 5.174], [8.281, 5.463, 12.07], [5.131, 6.697, 5.169], [9.726, 8.716, 10.874], [0.825, 4.97, 9.022], [0.573, 1.69, 12.207], [8.843, 1.992, 5.834], [10.344, 5.91, 5.552], [7.461, 5.685, 8.366], [9.013, 8.357, 5.814], [1.593, 8.544, 7.538], [6.839, 8.014, 10.246], [6.5, 4.325, 5.213], [5.692, 8.875, 9.514], [9.728, 9.996, 11.852], [5.953, 2.95, 5.815], [1.604, 8.063, 9.056], [6.456, 7.656, 11.792], [3.918, 0.04, 8.401], [10.238, 4.982, 10.245], [9.879, 5.71, 11.692], [4.271, 8.958, 8.748], [9.634, 3.344, 5.344], [9.035, 6.769, 6.016], [1.346, 0.962, 8.206], [3.488, 4.097, 10.263], [5.902, 2.737, 12.172], [6.416, 5.857, 5.635], [0.449, 8.848, 9.832], [2.049, 9.017, 6.055], [6.57, 1.848, 9.883], [10.226, 0.905, 8.237], [7.027, 6.513, 9.654], [4.352, 7.884, 7.507], [3.193, 3.701, 6.164], [1.403, 6.468, 8.996], [7.072, 6.418, 12.722], [0.735, 9.336, 5.198], [3.06, 8.409, 9.698], [5.96, 5.272, 12.972], [9.304, 1.963, 7.403], [6.81, 1.54, 11.526], [8.743, 6.346, 7.589], [9.842, 10.011, 7.51], [0.108, 5.052, 12.945], [4.4, 3.028, 5.251], [8.287, 8.713, 10.123], [3.531, 5.275, 6.645], [4.869, 3.859, 9.534], [3.334, 4.405, 11.751], [7.236, 1.981, 5.499], [2.794, 10.474, 6.163], [9.833, 9.723, 5.91], [7.792, 6.409, 5.061], [9.793, 1.075, 11.413], [8.428, 1.887, 11.797], [3.943, 6.858, 6.271], [9.871, 1.103, 9.792], [7.516, 4.09, 8.683], [10.026, 7.322, 11.632], [2.828, 7.73, 5.458], [3.059, 2.506, 7.286], [2.815, 0.906, 7.516], [6.501, 0.099, 12.101], [6.37, 0.008, 15.222], [0.646, 3.078, 17.34], [9.374, 5.718, 18.788], [0.437, 8.527, 17.389], [0.467, 5.711, 22.509], [5.736, 5.77, 15.663], [2.211, 4.296, 17.759], [9.464, 4.342, 17.29], [2.218, 8.375, 21.404], [7.466, 5.711, 22.509], [2.004, 0.584, 18.555], [5.066, 8.315, 14.808], [7.468, 6.964, 20.925], [9.432, 0.41, 18.776], [9.216, 8.374, 21.407], [5.715, 2.616, 19.272], [7.465, 4.24, 21.121], [5.713, 3.124, 21.411], [0.466, 9.49, 21.121], [9.215, 4.563, 22.936], [7.468, 0.459, 22.515], [7.464, 1.713, 20.933], [7.559, 7.291, 13.965], [0.466, 0.458, 22.515], [5.721, 9.812, 22.937], [2.216, 4.561, 22.939], [5.539, 4.212, 17.106], [2.221, 2.958, 19.359], [7.469, 9.492, 21.118], [5.718, 8.025, 19.215], [7.412, 6.653, 18.807], [8.951, 10.401, 15.852], [5.711, 1.756, 22.888], [7.489, 7.871, 17.072], [2.214, 7.004, 22.877], [0.519, 6.99, 18.742], [5.716, 7.006, 22.879], [3.965, 5.711, 22.507], [7.78, 1.521, 15.506], [3.963, 4.238, 21.119], [9.214, 9.81, 22.939], [9.218, 1.754, 22.888], [0.405, 1.722, 18.84], [9.109, 8.109, 19.275], [5.747, 9.457, 16.806], [2.214, 1.751, 22.89], [9.069, 9.396, 17.514], [5.714, 4.566, 22.933], [3.836, 1.62, 18.761], [7.488, 5.029, 17.346], [3.799, 3.048, 17.362], [2.214, 3.121, 21.414], [0.466, 6.963, 20.924], [3.966, 6.964, 20.924], [2.219, 9.809, 22.934], [9.541, 2.234, 14.49], [9.219, 7.004, 22.881], [3.909, 8.046, 17.05], [2.316, 8.191, 19.263], [0.466, 1.711, 20.932], [5.572, 5.491, 18.796], [4.336, 0.04, 17.642], [9.214, 3.123, 21.413], [3.986, 6.848, 18.847], [3.963, 1.712, 20.932], [5.719, 8.375, 21.405], [9.294, 5.138, 15.393], [3.968, 0.458, 22.515], [3.971, 9.491, 21.121], [9.186, 3.011, 19.332], [7.545, 1.788, 18.66], [0.466, 4.238, 21.122], [4.62, 3.588, 14.449], [3.707, 5.559, 17.056], [6.39, 2.391, 16.851], [0.752, 5.476, 14.897], [7.248, 3.273, 14.297], [1.63, 3.584, 14.616], [8.978, 4.033, 13.76], [7.673, 6.369, 15.681], [8.736, 2.4, 17.048], [2.732, 6.198, 14.492], [7.106, 10.427, 17.955], [0.784, 5.641, 16.998], [2.346, 9.417, 17.66], [6.396, 9.271, 13.575], [1.55, 0.608, 15.063], [4.179, 6.83, 15.513], [0.843, 1.933, 14.149], [3.098, 4.41, 13.65], [2.212, 5.688, 19.168]]}, "structure_after_r2SCAN": {"cell_angstrom": [10.5, 10.5, 28.0], "elements": "O O O Si O Si O Si O O O Si Si O Si O Si O O Si O O O Si Si O O O Si Si O Si O Si O Si O Si O Si O O Si O Si O O O O Si O O O O O O O O O O Si O Si O Si O O O O O Si O O O O O Hf O Hf Hf Hf Hf O O O O Hf O O Hf O O Hf O O Hf O O Hf O O O Hf O O O O Hf O Hf Hf O O O Hf O Hf O Hf O Hf O O Hf O O O O O O O O O O Hf Hf O Hf O Hf O O Hf O O O O Mg O O Mg Mg O O O O Mg Mg O Ta Ta Mg O", "tags": "0001011001011100000101101101110001101010100110110100101011000011010100011111211122112121222222122211211121212212221112121112222121121121221221121111111111111111111", "positions_angstrom": [[5.747, 2.725, 7.404], [1.735, 3.892, 5.436], [0.318, 4.396, 7.582], [6.22, 3.088, 8.903], [6.294, 5.914, 7.264], [5.756, 3.753, 13.314], [2.146, 4.066, 9.36], [0.259, 4.372, 5.955], [9.318, 0.576, 5.174], [8.208, 5.538, 12.029], [5.131, 6.697, 5.169], [9.72, 8.723, 10.836], [0.806, 4.977, 9.021], [0.538, 1.584, 12.333], [8.843, 1.992, 5.834], [10.344, 5.91, 5.552], [7.461, 5.685, 8.366], [9.013, 8.357, 5.814], [1.593, 8.544, 7.538], [6.852, 8.049, 10.178], [6.5, 4.325, 5.213], [5.727, 8.92, 9.433], [9.662, 9.974, 11.839], [5.953, 2.95, 5.815], [1.615, 8.066, 9.061], [6.424, 7.719, 11.694], [3.918, 0.04, 8.401], [10.176, 4.992, 10.197], [9.805, 5.724, 11.643], [4.277, 8.967, 8.739], [9.634, 3.344, 5.344], [9.035, 6.769, 6.016], [1.346, 0.962, 8.206], [3.488, 4.181, 10.21], [5.91, 2.866, 11.945], [6.416, 5.857, 5.635], [0.475, 8.874, 9.834], [2.049, 9.017, 6.055], [6.587, 1.812, 9.796], [10.226, 0.905, 8.237], [7.019, 6.53, 9.627], [4.352, 7.884, 7.507], [3.193, 3.701, 6.164], [1.387, 6.476, 8.991], [6.984, 6.504, 12.667], [0.735, 9.336, 5.198], [3.078, 8.399, 9.688], [5.879, 5.353, 12.878], [9.304, 1.963, 7.403], [6.806, 1.595, 11.451], [8.743, 6.346, 7.589], [9.842, 10.011, 7.51], [0.034, 5.044, 12.878], [4.4, 3.028, 5.251], [8.31, 8.719, 10.028], [3.531, 5.275, 6.645], [4.861, 3.887, 9.488], [3.309, 4.622, 11.653], [7.236, 1.981, 5.499], [2.794, 10.474, 6.163], [9.833, 9.723, 5.91], [7.792, 6.409, 5.061], [9.784, 1.058, 11.439], [8.424, 1.907, 11.739], [3.943, 6.858, 6.271], [9.921, 1.096, 9.809], [7.516, 4.09, 8.683], [10.008, 7.325, 11.582], [2.828, 7.73, 5.458], [3.059, 2.506, 7.286], [2.815, 0.906, 7.516], [6.445, 0.194, 12.079], [6.124, 0.013, 15.235], [0.49, 3.382, 17.167], [9.225, 6.072, 18.647], [0.254, 8.833, 17.181], [0.302, 6.147, 22.331], [5.563, 5.906, 15.552], [2.042, 4.651, 17.624], [9.294, 4.604, 17.205], [2.053, 8.811, 21.226], [7.301, 6.148, 22.331], [1.845, 0.937, 18.426], [4.707, 8.193, 14.077], [7.302, 7.4, 20.747], [9.315, 0.742, 18.599], [9.051, 8.811, 21.229], [5.554, 3.137, 19.08], [7.3, 4.676, 20.943], [5.548, 3.56, 21.233], [0.3, 9.926, 20.943], [9.05, 5.0, 22.758], [7.303, 0.895, 22.337], [7.299, 2.149, 20.755], [7.452, 7.407, 13.893], [0.301, 0.894, 22.337], [5.556, 10.248, 22.758], [2.051, 4.998, 22.76], [5.369, 4.506, 17.202], [2.042, 3.338, 19.197], [7.304, 9.928, 20.94], [5.521, 8.51, 18.956], [7.3, 6.962, 18.685], [8.745, 10.606, 15.677], [5.546, 2.192, 22.709], [7.358, 8.13, 16.96], [2.05, 7.44, 22.698], [0.372, 7.347, 18.574], [5.551, 7.443, 22.701], [3.8, 6.147, 22.329], [7.501, 1.672, 15.434], [3.798, 4.674, 20.941], [9.049, 10.246, 22.761], [9.053, 2.19, 22.709], [0.251, 2.058, 18.69], [8.963, 8.47, 19.121], [5.598, 9.69, 17.001], [2.049, 2.188, 22.712], [8.926, 9.701, 17.38], [5.549, 5.002, 22.755], [3.634, 1.964, 18.62], [7.325, 5.29, 17.297], [3.599, 3.352, 17.196], [2.049, 3.557, 21.236], [0.301, 7.399, 20.746], [3.802, 7.4, 20.746], [2.054, 10.245, 22.756], [9.408, 2.314, 14.458], [9.054, 7.441, 22.703], [3.864, 8.344, 16.707], [2.166, 8.591, 19.004], [0.301, 2.147, 20.754], [5.436, 5.938, 18.758], [4.167, 0.366, 17.604], [9.049, 3.559, 21.235], [3.778, 7.266, 18.65], [3.798, 2.148, 20.754], [5.554, 8.811, 21.227], [9.105, 5.274, 15.268], [3.803, 0.895, 22.336], [3.806, 9.927, 20.942], [9.03, 3.396, 19.138], [7.384, 2.162, 18.521], [0.301, 4.674, 20.944], [4.424, 3.537, 14.109], [3.581, 5.866, 17.018], [6.182, 2.655, 16.76], [0.581, 5.591, 14.795], [7.092, 3.306, 14.139], [1.466, 3.56, 14.547], [8.853, 4.077, 13.707], [7.496, 6.534, 15.604], [8.536, 2.666, 16.88], [2.526, 6.179, 14.44], [6.997, 10.788, 17.897], [0.594, 5.937, 16.853], [2.047, 9.927, 17.196], [6.223, 9.361, 13.527], [1.396, 0.662, 15.428], [4.032, 6.99, 15.252], [0.693, 1.892, 14.29], [2.879, 4.434, 13.52], [2.028, 6.067, 19.027]]}, "run_times": ["melt and quench of 2 cells with the learned potential PET-MAD, 64 runs (163 atoms): 2,509 to 5,820 s each on 4 vCPUs (AMD EPYC, Intel Xeon).", "r²SCAN relaxation, 128 runs (163 atoms): 96 to 949 s each on 16 vCPUs (AMD EPYC, Intel Xeon).", "HSE06 single point, 4 runs (163 atoms): 372 to 1,101 s each on 16 vCPUs (AMD EPYC, Intel Xeon)."]}